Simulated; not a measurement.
{"material": "amorphous Ga₀.₈Si₀.₂O₁.₃₇N₀.₁₅ on GaN", "family": "amorphous insulators on GaN and silicon carbide", "design": {"channel": "GaN", "host": "Ga", "guest": "Si", "share": 0.2, "nitrogen": 0.1}, "what": "one periodic stack of amorphous Ga₀.₈Si₀.₂O₁.₃₇N₀.₁₅ and GaN(0001), with two interfaces", "formula": "Ga160H18N128O77Si10", "method": "Quenched from the melt with the learned potential PET-MAD, and partly relaxed in r²SCAN with the channel's inner planes held. The barriers use this stack's line-up, HSE06 edges for the channel, and dielectric-dependent PBE0 edges for the vibrating glass. The channel is two mirrored halves, whose backs are capped with hydrogen and face each other across a gap.", "check_against_measurements": {"summary": "Barriers for holes were compared with 18 photoemission values from three groups, mostly of simple oxides on GaN. A change of insulator within one group's values was 0.63 eV off, against 1.03 eV for predicting no change, but among the metal oxides alone it was hardly better than predicting no change. Barriers for electrons failed the same check (1.6 eV off, no better than no change), and oxynitrides, the interface's own dipole and the other properties are unchecked.", "properties": {"barrier for holes": {"bar": "missed, with an error in a change of 0.63 eV, where 0.5 was allowed and predicting no change gives 1.03", "least_change_taken_as_resolved": "0.65 eV"}}, "failed": {"barrier for electrons": "an error in a change of 1.63 eV, against a bar of 0.50 and 1.60 for predicting no change"}}, "known_limit": "Against 12 measured cases on GaN and SiC, ten of this method's conduction edges were within about 0.8 eV, as often high as low. MgO's was about 3 eV too low, and that of an oxide of Al and Ti 1.5 eV too high. So a change in the barrier for electrons between insulators was no better than predicting none.", "caveats": ["By our own rule, a cell is partly crystallised if its cations' strongest Bragg peak is over half a perfect crystal's. Glassy ones have 0.15 to 0.4 of it, and some lie between.", "The hybrid's gaps of these glasses can miss those of real films by about 2 eV either way. Silica's is 9.9 eV against a measured 8.9 (Afanas'ev and Stesmans, 2000), and MgO's barriers on GaN are 2.3 eV for holes and 0.1 for electrons, against a measured 1.2 and 2.8 (Supardan and colleagues, 2019)."], "against_photoemission": "This very pair wasn't compared. In the check's Ga₂O₃ on GaN, the insulator's conduction edge over the channel's valence edge is 0.38 eV below one group's measured value, and the barrier for holes is within 0.1 eV of one group's measured value. Nitrogen moves the valence edge, and this design may miss by another amount.", "quench_ps": 13.8, "partly_crystallised": false, "strongest_bragg_peak_of_the_cations": 0.24, "barriers_ev": {"electrons": 1.002, "holes": 0.953}, "r2scan_gap_at_one_k_point_ev": 1.428, "largest_force_left_ev_angstrom": 0.027, "structure_from_learned_potential": {"lattice_angstrom": [[9.567, 5.524, 0.0], [-9.567, 5.524, 0.0], [0.0, 0.0, 47.576]], "sites_fractional": [["Ga", 0.0008, 0.4956, 0.5896], ["Ga", 0.1649, 0.8292, 0.5907], ["Ga", 0.0053, 0.9992, 0.5904], ["Ga", 0.1688, 0.332, 0.5892], ["Ga", 0.3344, 0.6658, 0.5896], ["Ga", 0.3349, 0.1633, 0.5886], ["Ga", 0.5011, 0.4984, 0.5895], ["Ga", 0.6646, 0.8296, 0.5874], ["Ga", 0.4972, 0.0015, 0.5902], ["Ga", 0.671, 0.3332, 0.5886], ["Ga", 0.8343, 0.6706, 0.59], ["Ga", 0.8331, 0.1604, 0.5883], ["N", 0.1668, 0.6624, 0.5762], ["N", 0.3309, 0.9956, 0.5759], ["N", 0.1689, 0.166, 0.5759], ["N", 0.3348, 0.4997, 0.5766], ["N", 0.4998, 0.8348, 0.5765], ["N", 0.5023, 0.3321, 0.5765], ["N", 0.6652, 0.6644, 0.5749], ["N", 0.8347, 0.9936, 0.5762], ["N", 0.6667, 0.1625, 0.5759], ["N", 0.8378, 0.5042, 0.5769], ["N", 0.0015, 0.8335, 0.5763], ["N", 0.9997, 0.3297, 0.5759], ["Ga", 0.1666, 0.6664, 0.5354], ["Ga", 0.3327, 0.9989, 0.5352], ["Ga", 0.1666, 0.1663, 0.5351], ["Ga", 0.3337, 0.5002, 0.5353], ["Ga", 0.4996, 0.8337, 0.5352], ["Ga", 0.5003, 0.3334, 0.5352], ["Ga", 0.6667, 0.6662, 0.5346], ["Ga", 0.8341, 0.999, 0.535], ["Ga", 0.6663, 0.1655, 0.535], ["Ga", 0.8346, 0.5014, 0.5355], ["Ga", 0.0004, 0.8335, 0.5355], ["Ga", 0.0003, 0.3333, 0.535], ["N", 0.0, 0.5, 0.5217], ["N", 0.1667, 0.8333, 0.5217], ["N", 0.0, 0.0, 0.5217], ["N", 0.1667, 0.3333, 0.5217], ["N", 0.3333, 0.6667, 0.5217], ["N", 0.3333, 0.1667, 0.5217], ["N", 0.5, 0.5, 0.5217], ["N", 0.6667, 0.8333, 0.5217], ["N", 0.5, 0.0, 0.5217], ["N", 0.6667, 0.3333, 0.5217], ["N", 0.8333, 0.6667, 0.5217], ["N", 0.8333, 0.1667, 0.5217], ["Ga", 0.0, 0.5, 0.4806], ["Ga", 0.1667, 0.8333, 0.4806], ["Ga", 0.0, 0.0, 0.4806], ["Ga", 0.1667, 0.3333, 0.4806], ["Ga", 0.3333, 0.6667, 0.4806], ["Ga", 0.3333, 0.1667, 0.4806], ["Ga", 0.5, 0.5, 0.4806], ["Ga", 0.6667, 0.8333, 0.4806], ["Ga", 0.5, 0.0, 0.4806], ["Ga", 0.6667, 0.3333, 0.4806], ["Ga", 0.8333, 0.6667, 0.4806], ["Ga", 0.8333, 0.1667, 0.4806], ["N", 0.1667, 0.6667, 0.4671], ["N", 0.3333, 1.0, 0.4671], ["N", 0.1667, 0.1667, 0.4671], ["N", 0.3333, 0.5, 0.4671], ["N", 0.5, 0.8333, 0.4671], ["N", 0.5, 0.3333, 0.4671], ["N", 0.6667, 0.6667, 0.4671], ["N", 0.8333, 1.0, 0.4671], ["N", 0.6667, 0.1667, 0.4671], ["N", 0.8333, 0.5, 0.4671], ["N", 0.0, 0.8333, 0.4671], ["N", 1.0, 0.3333, 0.4671], ["Ga", 0.1667, 0.6667, 0.426], ["Ga", 0.3333, 1.0, 0.426], ["Ga", 0.1667, 0.1667, 0.426], ["Ga", 0.3333, 0.5, 0.426], ["Ga", 0.5, 0.8333, 0.426], ["Ga", 0.5, 0.3333, 0.426], ["Ga", 0.6667, 0.6667, 0.426], ["Ga", 0.8333, 1.0, 0.426], ["Ga", 0.6667, 0.1667, 0.426], ["Ga", 0.8333, 0.5, 0.426], ["Ga", 0.0, 0.8333, 0.426], ["Ga", 1.0, 0.3333, 0.426], ["N", 0.0, 0.5, 0.4125], ["N", 0.1667, 0.8333, 0.4125], ["N", 0.0, 0.0, 0.4125], ["N", 0.1667, 0.3333, 0.4125], ["N", 0.3333, 0.6667, 0.4125], ["N", 0.3333, 0.1667, 0.4125], ["N", 0.5, 0.5, 0.4125], ["N", 0.6667, 0.8333, 0.4125], ["N", 0.5, 0.0, 0.4125], ["N", 0.6667, 0.3333, 0.4125], ["N", 0.8333, 0.6667, 0.4125], ["N", 0.8333, 0.1667, 0.4125], ["Ga", 0.0, 0.5, 0.3714], ["Ga", 0.1667, 0.8333, 0.3714], ["Ga", 0.0, 0.0, 0.3714], ["Ga", 0.1667, 0.3333, 0.3714], ["Ga", 0.3333, 0.6667, 0.3714], ["Ga", 0.3333, 0.1667, 0.3714], ["Ga", 0.5, 0.5, 0.3714], ["Ga", 0.6667, 0.8333, 0.3714], ["Ga", 0.5, 0.0, 0.3714], ["Ga", 0.6667, 0.3333, 0.3714], ["Ga", 0.8333, 0.6667, 0.3714], ["Ga", 0.8333, 0.1667, 0.3714], ["N", 0.1667, 0.6667, 0.3579], ["N", 0.3333, 1.0, 0.3579], ["N", 0.1667, 0.1667, 0.3579], ["N", 0.3333, 0.5, 0.3579], ["N", 0.5, 0.8333, 0.3579], ["N", 0.5, 0.3333, 0.3579], ["N", 0.6667, 0.6667, 0.3579], ["N", 0.8333, 1.0, 0.3579], ["N", 0.6667, 0.1667, 0.3579], ["N", 0.8333, 0.5, 0.3579], ["N", 0.0, 0.8333, 0.3579], ["N", 1.0, 0.3333, 0.3579], ["H", 0.3333, 1.0, 0.3365], ["H", 0.1667, 0.1667, 0.3365], ["H", 0.3333, 0.5, 0.3365], ["H", 0.5, 0.8333, 0.3365], ["H", 0.6667, 0.6667, 0.3365], ["H", 0.6667, 0.1667, 0.3365], ["H", 0.8333, 0.5, 0.3365], ["H", 0.0, 0.8333, 0.3365], ["H", 1.0, 0.3333, 0.3365], ["Ga", 0.0118, 0.5049, 0.9974], ["Ga", 0.1648, 0.83, 0.9998], ["Ga", 0.0025, 0.0036, 0.0021], ["Ga", 0.17, 0.3344, 0.9989], ["Ga", 0.3389, 0.667, 0.0009], ["Ga", 0.3328, 0.1662, 0.001], ["Ga", 0.4999, 0.4979, 0.0013], ["Ga", 0.6703, 0.8344, 0.0008], ["Ga", 0.5006, 0.0002, 0.0012], ["Ga", 0.6668, 0.3377, 0.0022], ["Ga", 0.8314, 0.6695, 0.9995], ["Ga", 0.8366, 0.1702, 0.002], ["N", 0.1731, 0.6701, 0.0135], ["N", 0.3313, 0.997, 0.0129], ["N", 0.1685, 0.1685, 0.0141], ["N", 0.3352, 0.5002, 0.0141], ["N", 0.5033, 0.8357, 0.0141], ["N", 0.5006, 0.3332, 0.0151], ["N", 0.6637, 0.6656, 0.014], ["N", 0.8353, 0.0025, 0.0144], ["N", 0.6679, 0.17, 0.0136], ["N", 0.8401, 0.5037, 0.0114], ["N", 0.0024, 0.8351, 0.0138], ["N", 0.0034, 0.3373, 0.0129], ["Ga", 0.1676, 0.6672, 0.0544], ["Ga", 0.3325, 0.9992, 0.0544], ["Ga", 0.1671, 0.1676, 0.0548], ["Ga", 0.3335, 0.4998, 0.0547], ["Ga", 0.5003, 0.8332, 0.0548], ["Ga", 0.4998, 0.3334, 0.0554], ["Ga", 0.6661, 0.6664, 0.0548], ["Ga", 0.8334, 0.0, 0.0552], ["Ga", 0.6667, 0.1669, 0.055], ["Ga", 0.8355, 0.5012, 0.0538], ["Ga", 0.0006, 0.8335, 0.0546], ["Ga", 0.0015, 0.3349, 0.0542], ["N", 0.0, 0.5, 0.068], ["N", 0.1667, 0.8333, 0.068], ["N", 0.0, 0.0, 0.068], ["N", 0.1667, 0.3333, 0.068], ["N", 0.3333, 0.6667, 0.068], ["N", 0.3333, 0.1667, 0.068], ["N", 0.5, 0.5, 0.068], ["N", 0.6667, 0.8333, 0.068], ["N", 0.5, 0.0, 0.068], ["N", 0.6667, 0.3333, 0.068], ["N", 0.8333, 0.6667, 0.068], ["N", 0.8333, 0.1667, 0.068], ["Ga", 0.0, 0.5, 0.1092], ["Ga", 0.1667, 0.8333, 0.1092], ["Ga", 0.0, 0.0, 0.1092], ["Ga", 0.1667, 0.3333, 0.1092], ["Ga", 0.3333, 0.6667, 0.1092], ["Ga", 0.3333, 0.1667, 0.1092], ["Ga", 0.5, 0.5, 0.1092], ["Ga", 0.6667, 0.8333, 0.1092], ["Ga", 0.5, 0.0, 0.1092], ["Ga", 0.6667, 0.3333, 0.1092], ["Ga", 0.8333, 0.6667, 0.1092], ["Ga", 0.8333, 0.1667, 0.1092], ["N", 0.1667, 0.6667, 0.1226], ["N", 0.3333, 1.0, 0.1226], ["N", 0.1667, 0.1667, 0.1226], ["N", 0.3333, 0.5, 0.1226], ["N", 0.5, 0.8333, 0.1226], ["N", 0.5, 0.3333, 0.1226], ["N", 0.6667, 0.6667, 0.1226], ["N", 0.8333, 1.0, 0.1226], ["N", 0.6667, 0.1667, 0.1226], ["N", 0.8333, 0.5, 0.1226], ["N", 0.0, 0.8333, 0.1226], ["N", 1.0, 0.3333, 0.1226], ["Ga", 0.1667, 0.6667, 0.1638], ["Ga", 0.3333, 1.0, 0.1638], ["Ga", 0.1667, 0.1667, 0.1638], ["Ga", 0.3333, 0.5, 0.1638], ["Ga", 0.5, 0.8333, 0.1638], ["Ga", 0.5, 0.3333, 0.1638], ["Ga", 0.6667, 0.6667, 0.1638], ["Ga", 0.8333, 1.0, 0.1638], ["Ga", 0.6667, 0.1667, 0.1638], ["Ga", 0.8333, 0.5, 0.1638], ["Ga", 0.0, 0.8333, 0.1638], ["Ga", 1.0, 0.3333, 0.1638], ["N", 0.0, 0.5, 0.1772], ["N", 0.1667, 0.8333, 0.1772], ["N", 0.0, 0.0, 0.1772], ["N", 0.1667, 0.3333, 0.1772], ["N", 0.3333, 0.6667, 0.1772], ["N", 0.3333, 0.1667, 0.1772], ["N", 0.5, 0.5, 0.1772], ["N", 0.6667, 0.8333, 0.1772], ["N", 0.5, 0.0, 0.1772], ["N", 0.6667, 0.3333, 0.1772], ["N", 0.8333, 0.6667, 0.1772], ["N", 0.8333, 0.1667, 0.1772], ["Ga", 0.0, 0.5, 0.2184], ["Ga", 0.1667, 0.8333, 0.2184], ["Ga", 0.0, 0.0, 0.2184], ["Ga", 0.1667, 0.3333, 0.2184], ["Ga", 0.3333, 0.6667, 0.2184], ["Ga", 0.3333, 0.1667, 0.2184], ["Ga", 0.5, 0.5, 0.2184], ["Ga", 0.6667, 0.8333, 0.2184], ["Ga", 0.5, 0.0, 0.2184], ["Ga", 0.6667, 0.3333, 0.2184], ["Ga", 0.8333, 0.6667, 0.2184], ["Ga", 0.8333, 0.1667, 0.2184], ["N", 0.1667, 0.6667, 0.2318], ["N", 0.3333, 1.0, 0.2318], ["N", 0.1667, 0.1667, 0.2318], ["N", 0.3333, 0.5, 0.2318], ["N", 0.5, 0.8333, 0.2318], ["N", 0.5, 0.3333, 0.2318], ["N", 0.6667, 0.6667, 0.2318], ["N", 0.8333, 1.0, 0.2318], ["N", 0.6667, 0.1667, 0.2318], ["N", 0.8333, 0.5, 0.2318], ["N", 0.0, 0.8333, 0.2318], ["N", 1.0, 0.3333, 0.2318], ["H", 0.3333, 1.0, 0.2533], ["H", 0.1667, 0.1667, 0.2533], ["H", 0.3333, 0.5, 0.2533], ["H", 0.5, 0.8333, 0.2533], ["H", 0.6667, 0.6667, 0.2533], ["H", 0.6667, 0.1667, 0.2533], ["H", 0.8333, 0.5, 0.2533], ["H", 0.0, 0.8333, 0.2533], ["H", 1.0, 0.3333, 0.2533], ["O", 0.7542, 0.7221, 0.8872], ["Ga", 0.3305, 0.4932, 0.9454], ["Si", 0.8576, 0.2801, 0.7322], ["N", 0.5159, 0.85, 0.9072], ["O", 0.6169, 0.7404, 0.7295], ["O", 0.9925, 0.0061, 0.9625], ["O", 0.9832, 0.849, 0.9099], ["O", 0.9493, 0.958, 0.8627], ["O", 0.009, 0.6078, 0.7724], ["O", 0.8371, 0.2776, 0.6684], ["O", 0.0826, 0.5451, 0.961], ["O", 0.0307, 0.4824, 0.6292], ["Ga", 0.8331, 0.8454, 0.7829], ["O", 0.8791, 0.6985, 0.7175], ["Si", 0.6563, 0.6688, 0.6387], ["O", 0.5271, 0.6694, 0.8564], ["O", 0.7509, 0.9191, 0.8029], ["Ga", 0.5995, 0.309, 0.7377], ["O", 0.6777, 0.1868, 0.9121], ["Ga", 0.4296, 0.7257, 0.8318], ["Ga", 0.8244, 0.5667, 0.7854], ["O", 0.48, 0.9941, 0.6295], ["N", 0.3603, 0.5094, 0.9075], ["Ga", 0.1455, 0.5478, 0.7113], ["O", 0.2934, 0.37, 0.8145], ["Si", 0.8533, 0.4901, 0.8536], ["O", 0.3872, 0.6709, 0.9626], ["Ga", 0.5607, 0.2882, 0.8835], ["Ga", 0.3999, 0.0961, 0.6571], ["Ga", 0.1209, 0.9079, 0.8173], ["O", 0.2421, 0.4616, 0.7028], ["Ga", 0.4172, 0.0208, 0.839], ["Ga", 0.5134, 0.841, 0.9456], ["O", 0.9142, 0.9209, 0.7493], ["O", 0.9764, 0.1868, 0.8414], ["Ga", 0.6533, 0.2577, 0.7982], ["Si", 0.8774, 0.8881, 0.8922], ["O", 0.2363, 0.9068, 0.7852], ["O", 0.6043, 0.4629, 0.7195], ["O", 0.0307, 0.417, 0.8137], ["O", 0.8687, 0.1525, 0.7175], ["Ga", 0.9995, 0.3114, 0.6451], ["O", 0.3285, 0.155, 0.6273], ["O", 0.5247, 0.5272, 0.6278], ["O", 0.13, 0.8996, 0.7322], ["O", 0.1798, 0.6665, 0.6804], ["O", 0.8182, 0.709, 0.9636], ["O", 0.1849, 0.7138, 0.9116], ["Ga", 0.6027, 0.5559, 0.864], ["O", 0.9509, 0.7972, 0.8027], ["O", 0.8767, 0.2784, 0.7654], ["N", 0.5084, 0.8773, 0.6846], ["Ga", 0.3268, 0.3527, 0.8879], ["N", 0.6889, 0.3882, 0.7712], ["O", 0.7614, 0.9753, 0.6767], ["Ga", 0.6692, 0.1751, 0.9489], ["Ga", 0.5951, 0.5855, 0.7465], ["O", 0.8067, 0.493, 0.8218], ["O", 0.6369, 0.8084, 0.6288], ["Ga", 0.5612, 0.0216, 0.8941], ["O", 0.864, 0.1479, 0.6259], ["O", 0.4866, 0.4583, 0.962], ["O", 0.771, 0.4785, 0.6702], ["Ga", 0.3657, 0.2678, 0.8262], ["O", 0.841, 0.9886, 0.91], ["Ga", 0.325, 0.4932, 0.7878], ["O", 0.3944, 0.6725, 0.7965], ["Ga", 0.8922, 0.0258, 0.6496], ["N", 0.4915, 0.1055, 0.8722], ["O", 0.3371, 0.6884, 0.6291], ["O", 0.0288, 0.0176, 0.6298], ["N", 0.4556, 0.3613, 0.8608], ["O", 0.584, 0.1917, 0.6715], ["O", 0.1868, 0.3476, 0.9616], ["O", 0.7598, 0.1934, 0.8186], ["Ga", 0.2656, 0.0868, 0.7126], ["O", 0.5753, 0.0729, 0.7772], ["O", 0.9654, 0.4362, 0.7211], ["Si", 0.0823, 0.6551, 0.9388], ["Ga", 0.979, 0.8404, 0.9486], ["Ga", 0.6911, 0.1014, 0.6881], ["Ga", 0.4022, 0.0667, 0.7759], ["Ga", 0.423, 0.6776, 0.8893], ["O", 0.17, 0.3251, 0.6282], ["O", 0.1623, 0.0913, 0.8297], ["O", 0.696, 0.2244, 0.7207], ["O", 0.9217, 0.5877, 0.9289], ["O", 0.1417, 0.7989, 0.6281], ["O", 0.3166, 0.9768, 0.6886], ["Si", 0.7262, 0.3288, 0.6578], ["Ga", 0.148, 0.7736, 0.7568], ["O", 0.9902, 0.9592, 0.6967], ["O", 0.2232, 0.8784, 0.8454], ["O", 0.039, 0.1921, 0.6698], ["O", 0.6798, 0.8706, 0.9623], ["O", 0.3539, 0.1765, 0.963], ["Si", 0.968, 0.8628, 0.7242], ["Ga", 0.8578, 0.6326, 0.8987], ["O", 0.1761, 0.1911, 0.7281], ["O", 0.8254, 0.1666, 0.9623], ["O", 0.3019, 0.1849, 0.6779], ["O", 0.6306, 0.3156, 0.962], ["Ga", 0.6533, 0.0038, 0.8025], ["Ga", 0.161, 0.6607, 0.6424], ["Ga", 0.3273, 0.8243, 0.6986], ["O", 0.2988, 0.6789, 0.8614], ["O", 0.704, 0.3252, 0.625], ["Ga", 0.2632, 0.3826, 0.7338], ["O", 0.7197, 0.6527, 0.7762], ["O", 0.4164, 0.4568, 0.7576], ["O", 0.6633, 0.6774, 0.6735], ["Ga", 0.195, 0.1878, 0.6475], ["O", 0.9816, 0.6411, 0.8665], ["O", 0.8057, 0.7026, 0.6268], ["Ga", 0.0136, 0.1299, 0.7072], ["Ga", 0.8436, 0.0192, 0.9472], ["Si", 0.9197, 0.2897, 0.8325], ["O", 0.4127, 0.1521, 0.7409], ["Si", 0.0652, 0.1174, 0.8534], ["Ga", 0.4913, 0.8459, 0.6445], ["O", 0.2462, 0.7235, 0.7322], ["O", 0.1795, 0.4471, 0.7615], ["O", 0.5185, 0.0023, 0.962], ["O", 0.509, 0.9201, 0.8295], ["O", 0.1589, 0.2033, 0.8798], ["Ga", 0.7408, 0.5807, 0.6944], ["Ga", 0.6262, 0.8041, 0.6953], ["Ga", 0.1751, 0.7336, 0.8728], ["Si", 0.4829, 0.3145, 0.95], ["N", 0.4498, 0.1662, 0.8114], ["Ga", 0.0248, 0.4442, 0.7766], ["N", 0.7226, 0.4744, 0.8763], ["O", 0.4748, 0.3127, 0.9163], ["O", 0.8898, 0.3667, 0.8591], ["O", 0.1208, 0.8004, 0.9595]]}, "structure_after_r2scan": {"lattice_angstrom": [[9.567, 5.524, 0.0], [-9.567, 5.524, 0.0], [0.0, 0.0, 47.576]], "sites_fractional": [["Ga", 0.9998, 0.4967, 0.5896], ["Ga", 0.1646, 0.8304, 0.5907], ["Ga", 0.0043, 0.0002, 0.5906], ["Ga", 0.1677, 0.3332, 0.5894], ["Ga", 0.3338, 0.667, 0.5898], ["Ga", 0.3338, 0.1641, 0.5889], ["Ga", 0.5005, 0.4991, 0.5895], ["Ga", 0.6634, 0.8303, 0.5874], ["Ga", 0.497, 0.0025, 0.5902], ["Ga", 0.6701, 0.334, 0.5883], ["Ga", 0.8333, 0.6718, 0.5901], ["Ga", 0.8323, 0.1617, 0.5882], ["N", 0.1662, 0.6633, 0.5762], ["N", 0.3306, 0.9972, 0.576], ["N", 0.168, 0.167, 0.576], ["N", 0.3342, 0.5008, 0.5766], ["N", 0.4989, 0.8353, 0.5763], ["N", 0.5012, 0.3326, 0.5765], ["N", 0.6645, 0.6655, 0.5748], ["N", 0.8339, 0.9944, 0.5763], ["N", 0.6664, 0.1637, 0.5757], ["N", 0.8372, 0.5055, 0.5768], ["N", 0.0009, 0.8346, 0.5764], ["N", 0.9991, 0.3311, 0.5759], ["Ga", 0.1666, 0.6665, 0.5354], ["Ga", 0.3327, 0.9992, 0.5353], ["Ga", 0.1666, 0.1665, 0.5353], ["Ga", 0.3336, 0.5004, 0.5354], ["Ga", 0.4995, 0.8338, 0.5352], ["Ga", 0.4999, 0.3334, 0.5353], ["Ga", 0.6666, 0.6663, 0.5346], ["Ga", 0.834, 0.999, 0.5351], ["Ga", 0.6662, 0.1656, 0.535], ["Ga", 0.8346, 0.5018, 0.5355], ["Ga", 0.0003, 0.8337, 0.5356], ["Ga", 0.0003, 0.3336, 0.5351], ["N", 0.0, 0.5, 0.5217], ["N", 0.1667, 0.8333, 0.5217], ["N", 0.0, 0.0, 0.5217], ["N", 0.1667, 0.3333, 0.5217], ["N", 0.3333, 0.6667, 0.5217], ["N", 0.3333, 0.1667, 0.5217], ["N", 0.5, 0.5, 0.5217], ["N", 0.6667, 0.8333, 0.5217], ["N", 0.5, 0.0, 0.5217], ["N", 0.6667, 0.3333, 0.5217], ["N", 0.8333, 0.6667, 0.5217], ["N", 0.8333, 0.1667, 0.5217], ["Ga", 0.0, 0.5, 0.4806], ["Ga", 0.1667, 0.8333, 0.4806], ["Ga", 0.0, 0.0, 0.4806], ["Ga", 0.1667, 0.3333, 0.4806], ["Ga", 0.3333, 0.6667, 0.4806], ["Ga", 0.3333, 0.1667, 0.4806], ["Ga", 0.5, 0.5, 0.4806], ["Ga", 0.6667, 0.8333, 0.4806], ["Ga", 0.5, 0.0, 0.4806], ["Ga", 0.6667, 0.3333, 0.4806], ["Ga", 0.8333, 0.6667, 0.4806], ["Ga", 0.8333, 0.1667, 0.4806], ["N", 0.1667, 0.6667, 0.4671], ["N", 0.3333, 1.0, 0.4671], ["N", 0.1667, 0.1667, 0.4671], ["N", 0.3333, 0.5, 0.4671], ["N", 0.5, 0.8333, 0.4671], ["N", 0.5, 0.3333, 0.4671], ["N", 0.6667, 0.6667, 0.4671], ["N", 0.8333, 1.0, 0.4671], ["N", 0.6667, 0.1667, 0.4671], ["N", 0.8333, 0.5, 0.4671], ["N", 0.0, 0.8333, 0.4671], ["N", 1.0, 0.3333, 0.4671], ["Ga", 0.1667, 0.6667, 0.426], ["Ga", 0.3333, 1.0, 0.426], ["Ga", 0.1667, 0.1667, 0.426], ["Ga", 0.3333, 0.5, 0.426], ["Ga", 0.5, 0.8333, 0.426], ["Ga", 0.5, 0.3333, 0.426], ["Ga", 0.6667, 0.6667, 0.426], ["Ga", 0.8333, 1.0, 0.426], ["Ga", 0.6667, 0.1667, 0.426], ["Ga", 0.8333, 0.5, 0.426], ["Ga", 0.0, 0.8333, 0.426], ["Ga", 1.0, 0.3333, 0.426], ["N", 0.0, 0.5, 0.4125], ["N", 0.1667, 0.8333, 0.4125], ["N", 0.0, 0.0, 0.4125], ["N", 0.1667, 0.3333, 0.4125], ["N", 0.3333, 0.6667, 0.4125], ["N", 0.3333, 0.1667, 0.4125], ["N", 0.5, 0.5, 0.4125], ["N", 0.6667, 0.8333, 0.4125], ["N", 0.5, 0.0, 0.4125], ["N", 0.6667, 0.3333, 0.4125], ["N", 0.8333, 0.6667, 0.4125], ["N", 0.8333, 0.1667, 0.4125], ["Ga", 0.0, 0.5, 0.3714], ["Ga", 0.1667, 0.8333, 0.3714], ["Ga", 0.0, 0.0, 0.3714], ["Ga", 0.1667, 0.3333, 0.3714], ["Ga", 0.3333, 0.6667, 0.3714], ["Ga", 0.3333, 0.1667, 0.3714], ["Ga", 0.5, 0.5, 0.3714], ["Ga", 0.6667, 0.8333, 0.3714], ["Ga", 0.5, 0.0, 0.3714], ["Ga", 0.6667, 0.3333, 0.3714], ["Ga", 0.8333, 0.6667, 0.3714], ["Ga", 0.8333, 0.1667, 0.3714], ["N", 0.1667, 0.6667, 0.3579], ["N", 0.3333, 1.0, 0.3579], ["N", 0.1667, 0.1667, 0.3579], ["N", 0.3333, 0.5, 0.3579], ["N", 0.5, 0.8333, 0.3579], ["N", 0.5, 0.3333, 0.3579], ["N", 0.6667, 0.6667, 0.3579], ["N", 0.8333, 1.0, 0.3579], ["N", 0.6667, 0.1667, 0.3579], ["N", 0.8333, 0.5, 0.3579], ["N", 0.0, 0.8333, 0.3579], ["N", 1.0, 0.3333, 0.3579], ["H", 0.3333, 1.0, 0.3365], ["H", 0.1667, 0.1667, 0.3365], ["H", 0.3333, 0.5, 0.3365], ["H", 0.5, 0.8333, 0.3365], ["H", 0.6667, 0.6667, 0.3365], ["H", 0.6667, 0.1667, 0.3365], ["H", 0.8333, 0.5, 0.3365], ["H", 0.0, 0.8333, 0.3365], ["H", 1.0, 0.3333, 0.3365], ["Ga", 0.0102, 0.504, 0.9974], ["Ga", 0.163, 0.8286, 0.9993], ["Ga", 0.0016, 0.0031, 0.0016], ["Ga", 0.1689, 0.3338, 0.9989], ["Ga", 0.3379, 0.6661, 0.0007], ["Ga", 0.3319, 0.1653, 0.001], ["Ga", 0.4989, 0.4969, 0.001], ["Ga", 0.669, 0.8337, 0.0005], ["Ga", 0.4991, 0.9988, 0.001], ["Ga", 0.6657, 0.3365, 0.0018], ["Ga", 0.8302, 0.6694, 0.9993], ["Ga", 0.8355, 0.1694, 0.0018], ["N", 0.1721, 0.6694, 0.0133], ["N", 0.33, 0.9957, 0.0128], ["N", 0.1675, 0.1678, 0.014], ["N", 0.3346, 0.4996, 0.0141], ["N", 0.5023, 0.8348, 0.014], ["N", 0.5, 0.3327, 0.0151], ["N", 0.6625, 0.665, 0.014], ["N", 0.8345, 0.0018, 0.0143], ["N", 0.6666, 0.1689, 0.0136], ["N", 0.8387, 0.5029, 0.0114], ["N", 0.0017, 0.8349, 0.0136], ["N", 0.0024, 0.3366, 0.013], ["Ga", 0.1675, 0.6673, 0.0543], ["Ga", 0.3322, 0.9989, 0.0542], ["Ga", 0.1669, 0.1674, 0.0546], ["Ga", 0.3334, 0.4998, 0.0546], ["Ga", 0.5002, 0.8331, 0.0547], ["Ga", 0.4998, 0.3335, 0.0553], ["Ga", 0.6658, 0.6663, 0.0546], ["Ga", 0.8334, 0.9999, 0.055], ["Ga", 0.6665, 0.1669, 0.0548], ["Ga", 0.8352, 0.5011, 0.0537], ["Ga", 0.0005, 0.8336, 0.0545], ["Ga", 0.0012, 0.3348, 0.0541], ["N", 0.0, 0.5, 0.068], ["N", 0.1667, 0.8333, 0.068], ["N", 0.0, 0.0, 0.068], ["N", 0.1667, 0.3333, 0.068], ["N", 0.3333, 0.6667, 0.068], ["N", 0.3333, 0.1667, 0.068], ["N", 0.5, 0.5, 0.068], ["N", 0.6667, 0.8333, 0.068], ["N", 0.5, 0.0, 0.068], ["N", 0.6667, 0.3333, 0.068], ["N", 0.8333, 0.6667, 0.068], ["N", 0.8333, 0.1667, 0.068], ["Ga", 0.0, 0.5, 0.1092], ["Ga", 0.1667, 0.8333, 0.1092], ["Ga", 0.0, 0.0, 0.1092], ["Ga", 0.1667, 0.3333, 0.1092], ["Ga", 0.3333, 0.6667, 0.1092], ["Ga", 0.3333, 0.1667, 0.1092], ["Ga", 0.5, 0.5, 0.1092], ["Ga", 0.6667, 0.8333, 0.1092], ["Ga", 0.5, 0.0, 0.1092], ["Ga", 0.6667, 0.3333, 0.1092], ["Ga", 0.8333, 0.6667, 0.1092], ["Ga", 0.8333, 0.1667, 0.1092], ["N", 0.1667, 0.6667, 0.1226], ["N", 0.3333, 1.0, 0.1226], ["N", 0.1667, 0.1667, 0.1226], ["N", 0.3333, 0.5, 0.1226], ["N", 0.5, 0.8333, 0.1226], ["N", 0.5, 0.3333, 0.1226], ["N", 0.6667, 0.6667, 0.1226], ["N", 0.8333, 1.0, 0.1226], ["N", 0.6667, 0.1667, 0.1226], ["N", 0.8333, 0.5, 0.1226], ["N", 0.0, 0.8333, 0.1226], ["N", 1.0, 0.3333, 0.1226], ["Ga", 0.1667, 0.6667, 0.1638], ["Ga", 0.3333, 1.0, 0.1638], ["Ga", 0.1667, 0.1667, 0.1638], ["Ga", 0.3333, 0.5, 0.1638], ["Ga", 0.5, 0.8333, 0.1638], ["Ga", 0.5, 0.3333, 0.1638], ["Ga", 0.6667, 0.6667, 0.1638], ["Ga", 0.8333, 1.0, 0.1638], ["Ga", 0.6667, 0.1667, 0.1638], ["Ga", 0.8333, 0.5, 0.1638], ["Ga", 0.0, 0.8333, 0.1638], ["Ga", 1.0, 0.3333, 0.1638], ["N", 0.0, 0.5, 0.1772], ["N", 0.1667, 0.8333, 0.1772], ["N", 0.0, 0.0, 0.1772], ["N", 0.1667, 0.3333, 0.1772], ["N", 0.3333, 0.6667, 0.1772], ["N", 0.3333, 0.1667, 0.1772], ["N", 0.5, 0.5, 0.1772], ["N", 0.6667, 0.8333, 0.1772], ["N", 0.5, 0.0, 0.1772], ["N", 0.6667, 0.3333, 0.1772], ["N", 0.8333, 0.6667, 0.1772], ["N", 0.8333, 0.1667, 0.1772], ["Ga", 0.0, 0.5, 0.2184], ["Ga", 0.1667, 0.8333, 0.2184], ["Ga", 0.0, 0.0, 0.2184], ["Ga", 0.1667, 0.3333, 0.2184], ["Ga", 0.3333, 0.6667, 0.2184], ["Ga", 0.3333, 0.1667, 0.2184], ["Ga", 0.5, 0.5, 0.2184], ["Ga", 0.6667, 0.8333, 0.2184], ["Ga", 0.5, 0.0, 0.2184], ["Ga", 0.6667, 0.3333, 0.2184], ["Ga", 0.8333, 0.6667, 0.2184], ["Ga", 0.8333, 0.1667, 0.2184], ["N", 0.1667, 0.6667, 0.2318], ["N", 0.3333, 1.0, 0.2318], ["N", 0.1667, 0.1667, 0.2318], ["N", 0.3333, 0.5, 0.2318], ["N", 0.5, 0.8333, 0.2318], ["N", 0.5, 0.3333, 0.2318], ["N", 0.6667, 0.6667, 0.2318], ["N", 0.8333, 1.0, 0.2318], ["N", 0.6667, 0.1667, 0.2318], ["N", 0.8333, 0.5, 0.2318], ["N", 0.0, 0.8333, 0.2318], ["N", 1.0, 0.3333, 0.2318], ["H", 0.3333, 1.0, 0.2533], ["H", 0.1667, 0.1667, 0.2533], ["H", 0.3333, 0.5, 0.2533], ["H", 0.5, 0.8333, 0.2533], ["H", 0.6667, 0.6667, 0.2533], ["H", 0.6667, 0.1667, 0.2533], ["H", 0.8333, 0.5, 0.2533], ["H", 0.0, 0.8333, 0.2533], ["H", 1.0, 0.3333, 0.2533], ["O", 0.7446, 0.7162, 0.8876], ["Ga", 0.3272, 0.4907, 0.9451], ["Si", 0.8489, 0.2812, 0.7315], ["N", 0.5071, 0.8454, 0.907], ["O", 0.6088, 0.7397, 0.729], ["O", 0.9896, 0.0044, 0.9622], ["O", 0.9766, 0.8447, 0.9093], ["O", 0.9375, 0.9512, 0.8623], ["O", 0.999, 0.6062, 0.7721], ["O", 0.8294, 0.2779, 0.6681], ["O", 0.0758, 0.5411, 0.9609], ["O", 0.0283, 0.4846, 0.6292], ["Ga", 0.8263, 0.8444, 0.7827], ["O", 0.8707, 0.6993, 0.7173], ["Si", 0.6538, 0.6707, 0.6387], ["O", 0.5198, 0.6666, 0.8561], ["O", 0.741, 0.9161, 0.8022], ["Ga", 0.5902, 0.3081, 0.7377], ["O", 0.6785, 0.1777, 0.9118], ["Ga", 0.4243, 0.7256, 0.8317], ["Ga", 0.8137, 0.5629, 0.7851], ["O", 0.4813, 0.9963, 0.6291], ["N", 0.3539, 0.506, 0.9072], ["Ga", 0.1389, 0.5506, 0.7116], ["O", 0.2798, 0.359, 0.8126], ["Si", 0.8429, 0.4847, 0.8533], ["O", 0.3839, 0.6682, 0.9626], ["Ga", 0.5466, 0.2844, 0.8824], ["Ga", 0.3925, 0.1027, 0.6583], ["Ga", 0.1134, 0.9053, 0.8174], ["O", 0.2331, 0.4625, 0.7026], ["Ga", 0.4087, 0.0178, 0.8392], ["Ga", 0.5102, 0.8373, 0.9452], ["O", 0.9057, 0.9222, 0.749], ["O", 0.9654, 0.1807, 0.841], ["Ga", 0.6442, 0.2552, 0.798], ["Si", 0.8683, 0.8819, 0.8921], ["O", 0.2271, 0.9061, 0.7851], ["O", 0.596, 0.4617, 0.7192], ["O", 0.0228, 0.4127, 0.8134], ["O", 0.8594, 0.153, 0.7169], ["Ga", 0.9942, 0.3134, 0.6454], ["O", 0.324, 0.1574, 0.6276], ["O", 0.5242, 0.5277, 0.6276], ["O", 0.1209, 0.9004, 0.7322], ["O", 0.1775, 0.67, 0.6804], ["O", 0.8152, 0.7085, 0.9635], ["O", 0.1745, 0.7062, 0.9111], ["Ga", 0.5934, 0.5524, 0.8644], ["O", 0.9438, 0.797, 0.8025], ["O", 0.8678, 0.2778, 0.7647], ["N", 0.5042, 0.8816, 0.6848], ["Ga", 0.3119, 0.3481, 0.8872], ["N", 0.6785, 0.3857, 0.7711], ["O", 0.755, 0.9763, 0.6759], ["Ga", 0.6651, 0.1709, 0.9484], ["Ga", 0.5873, 0.5852, 0.7462], ["O", 0.7973, 0.4875, 0.8214], ["O", 0.6325, 0.8083, 0.6285], ["Ga", 0.5511, 0.0175, 0.8942], ["O", 0.8621, 0.1504, 0.6258], ["O", 0.4845, 0.4559, 0.962], ["O", 0.7654, 0.4812, 0.6698], ["Ga", 0.3546, 0.2626, 0.8262], ["O", 0.8332, 0.983, 0.91], ["Ga", 0.3154, 0.4902, 0.7877], ["O", 0.386, 0.6693, 0.7966], ["Ga", 0.8891, 0.0283, 0.6497], ["N", 0.4773, 0.0995, 0.873], ["O", 0.335, 0.69, 0.6292], ["O", 0.0259, 0.02, 0.63], ["N", 0.4431, 0.3586, 0.8606], ["O", 0.5773, 0.1948, 0.6709], ["O", 0.1849, 0.3448, 0.9616], ["O", 0.7518, 0.1907, 0.818], ["Ga", 0.2568, 0.0877, 0.7133], ["O", 0.5657, 0.0699, 0.7766], ["O", 0.9573, 0.4373, 0.7204], ["Si", 0.0742, 0.6499, 0.9385], ["Ga", 0.9748, 0.8384, 0.9479], ["Ga", 0.6831, 0.1019, 0.6878], ["Ga", 0.3939, 0.0656, 0.7761], ["Ga", 0.4139, 0.674, 0.889], ["O", 0.1663, 0.3275, 0.6282], ["O", 0.1536, 0.0871, 0.8303], ["O", 0.6873, 0.2254, 0.7201], ["O", 0.9132, 0.5835, 0.9289], ["O", 0.1433, 0.8025, 0.628], ["O", 0.3108, 0.9801, 0.6891], ["Si", 0.7204, 0.331, 0.6575], ["Ga", 0.1376, 0.7734, 0.7569], ["O", 0.9821, 0.9606, 0.6965], ["O", 0.2145, 0.8736, 0.8451], ["O", 0.0331, 0.1942, 0.6699], ["O", 0.677, 0.8697, 0.9622], ["O", 0.3515, 0.1747, 0.9631], ["Si", 0.9592, 0.8636, 0.7239], ["Ga", 0.8476, 0.625, 0.8985], ["O", 0.1678, 0.1923, 0.7281], ["O", 0.8227, 0.1652, 0.9623], ["O", 0.2949, 0.1883, 0.6784], ["O", 0.6272, 0.3113, 0.962], ["Ga", 0.6447, 0.0019, 0.8019], ["Ga", 0.1594, 0.6626, 0.6426], ["Ga", 0.3227, 0.8278, 0.6989], ["O", 0.292, 0.6779, 0.861], ["O", 0.7021, 0.3286, 0.6247], ["Ga", 0.2549, 0.3841, 0.7336], ["O", 0.7131, 0.6524, 0.7755], ["O", 0.4085, 0.4583, 0.7571], ["O", 0.6583, 0.6795, 0.6734], ["Ga", 0.1899, 0.1914, 0.6478], ["O", 0.9716, 0.6357, 0.8662], ["O", 0.8036, 0.7063, 0.6266], ["Ga", 0.0052, 0.1306, 0.7074], ["Ga", 0.8407, 0.0184, 0.9469], ["Si", 0.9109, 0.2858, 0.8321], ["O", 0.4037, 0.1515, 0.7411], ["Si", 0.0532, 0.1111, 0.8533], ["Ga", 0.4886, 0.8487, 0.6447], ["O", 0.2386, 0.7266, 0.7322], ["O", 0.1708, 0.4478, 0.7611], ["O", 0.5149, 0.9987, 0.9619], ["O", 0.5022, 0.9195, 0.8293], ["O", 0.1445, 0.1972, 0.8801], ["Ga", 0.7324, 0.5803, 0.6944], ["Ga", 0.6224, 0.8079, 0.6952], ["Ga", 0.1655, 0.7289, 0.8723], ["Si", 0.4804, 0.312, 0.9498], ["N", 0.4419, 0.1634, 0.8116], ["Ga", 0.0152, 0.4427, 0.7764], ["N", 0.7124, 0.4688, 0.8758], ["O", 0.4723, 0.3104, 0.9164], ["O", 0.8807, 0.3621, 0.8587], ["O", 0.115, 0.7962, 0.9592]]}, "definitions": "The barrier for holes is the channel's valence edge less the insulator's, and that for electrons is the insulator's conduction edge less the channel's. By our own rule, the glass's valence edge passes over one filled level for every 20 anions, which in oxides usually puts it 0.2 to 0.7 eV under the highest, and with nitrogen can put it further. Its conduction edge passes over up to as many empty levels that are spread over fewer than ten atoms.", "run_times": ["r²SCAN and HSE06 on the channel's crystal (4 atoms): 11 s on 16 vCPUs (Intel Xeon).", "melt, quench and vibrations of the glass with PET-MAD, 6 runs (126 atoms): 2,310 to 6,948 s each on 4 vCPUs (AMD EPYC).", "r²SCAN relaxation of the glass in the DFT code, 6 runs (126 atoms): 260 to 411 s each on 16 vCPUs (Intel Xeon).", "levels of the glass in the DFT code, once with HSE06 and twice with dielectric-dependent PBE0, 6 runs (126 atoms): 639 to 1,216 s each on 16 vCPUs (Intel Xeon).", "melt and quench of the insulator on the channel with PET-MAD, 10 runs (303 atoms): 795 to 1,922 s each on 16 vCPUs (AMD EPYC, Intel Xeon).", "r²SCAN relaxation of the stack in the DFT code, 10 runs (393 atoms): 368 to 1,239 s each on 16 vCPUs (Intel Xeon)."]}